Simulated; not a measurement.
{"material": "amorphous SiO₂/largely crystalline HfO₂ with an oxide layer of 50% Nd and 50% Sc, at 3.6×10¹⁴ cations/cm²", "family": "thinner and thicker dipole layers between amorphous silica and largely crystalline hafnia", "design": {"dopant": "Sc", "codopant": "Nd", "share": 50, "cations": 4}, "added_cations_1e14_per_cm2": {"Nd": 1.81, "Sc": 1.81}, "method": "Learned potentials made this structure. NEP89 quenched the two films, and PET-MAD relaxed them, and then, with every mass set to 25 u, melted the middle of the stack at 5000 K, held it at 3200 K for 4.5 ps, cooled it to 1400 K in 9 ps and then to 100 K, and relaxed it. r²SCAN in our DFT code at 500 eV (PAW, Γ point, dipole correction) then relaxed it for up to 12 steps, towards 0.12 eV/Å. Atoms tagged 0 stayed where the potentials put them, and those tagged 2 moved as one body. The undoped stacks' and crystalline oxides' values were calculated beforehand in our DFT code, with the same PAW files. A threshold shift is the vacuum step of a blank, which is the same stack with a layer of HfO₂, less this stack's. The learned potential is poor for open 4f shells, so it melted La in place of Nd, and only the DFT relaxation tells the two apart. There Nd is trivalent, with its 4f electrons held in the core, so their levels are left out of the gap. The blank's layer has as many cations as this one. What HSE06 adds to the blank is taken from a blank with eight. No cell was tested for whether bonds still join the silica to the hafnia.", "check_against_measurements": "At this dose the method failed its check. With La, Al and Y, mean shifts from the blank were 0.165 V off, where predicting no shift gives 0.166, though the three came out in the measured order. From the stack with no layer, which wasn't the check's zero, they were 0.05 V off. The measured values were interpolated or scaled from other doses, and the other elements and quantities are unchecked at this one. No measured shift was compared for Nd. Measured with Sc alone, in other stacks: −0.05 V for a whole film of its oxide, with fixed charge taken out (Adachi et al., ECS Transactions 11(4), 157, 2007).", "limits": "There is no silicon channel, gate metal or fixed charge, and the layer was put at the interface by hand. The potentials have no explicit long-range electrostatics. PET-MAD's energies favour large dipoles more than r²SCAN's do, so it probably exaggerates differences between layers. The slab's free faces can set its gap. The melt's height is fixed by an assumed volume for each oxide, which the added thickness mostly repeats.", "note": "This is one small glass. Its step scatters from glass to glass by 0.6 to 1.2 V, depending on the layer, so only the mean of many is a prediction. A state's shares are as our DFT code divides it among the atoms, and another division would give other shares.", "caution": "Some of these results are doubtful; see the notes after them.", "zero_of_the_shifts": "The blank only adds HfO₂ to HfO₂, which should shift nothing, yet its vacuum step lies 0.21 ± 0.05 V from that of the stack with no layer, for an unknown cause. So the zero of these shifts is unsure by about that much, and those from the blank were mostly more negative than the measured ones.", "threshold_shift_of_all_cells_V": {"mean": -0.239, "standard_error": 0.07, "cells": 127, "mean_from_the_stack_with_no_layer": -0.028}, "r2SCAN": {"vacuum_step_hafnia_less_silica_eV": -1.222, "slab_gap_eV": 4.31, "highest_filled_state_shares": {"O": 0.93, "Si": 0.02, "Hf": 0.02, "Nd": 0.01, "Sc": 0.02}, "lowest_empty_state_shares": {"O": 0.39, "Si": 0.0, "Hf": 0.6, "Nd": 0.0, "Sc": 0.0}, "threshold_shift_V": -0.027, "largest_force_left_eV_per_angstrom": 0.102, "dopants": {"Nd": {"effective_coordination_number": 5.22, "oxygen_bond_angstrom": 2.403, "share_of_its_oxygens_on_Si": 0.5, "share_of_its_oxygens_on_Hf": 0.75}, "Sc": {"effective_coordination_number": 4.57, "oxygen_bond_angstrom": 2.016, "share_of_its_oxygens_on_Si": 0.6, "share_of_its_oxygens_on_Hf": 0.4}}, "Si_O_Si_bridges": 43, "oxygens_on_one_Si": 10, "O_O_bonds": 0}, "structure_from_the_learned_potentials": {"cell_angstrom": [10.5, 10.5, 28.0], "elements": "O O O O O O O O O O Si O O Si O Si O Si Si Si O O Si O Si Si O O O O O O O O O Si Si Si Si O O O O Si Si Si Si O O O O O O Si O Si Si Si O Si Si O O O Si O O O O O O O Hf O O Hf O O O Hf Hf O Hf O Hf Hf Hf Hf O Hf O O Hf O O O Hf Hf Hf O O O O O O O O O O O O Hf Hf O Hf Hf O O O Hf O O Hf O O O O O Hf O O O O O O Hf O O Hf O O O O Hf Nd Nd Sc O O O O O O Sc", "tags": "0000001010011001100101110011100000010111111100110101001010111010101111111112112222111122112121221122222111122212112212111111212121221221221122221111111111", "positions_angstrom": [[5.554, 1.892, 6.338], [6.562, 4.452, 5.83], [10.26, 9.547, 7.776], [0.335, 1.472, 8.894], [4.855, 10.169, 7.703], [3.696, 0.195, 5.362], [7.021, 5.486, 10.482], [0.95, 10.071, 5.449], [3.113, 1.63, 17.011], [6.982, 8.707, 7.804], [5.445, 3.518, 6.632], [2.728, 0.764, 14.07], [4.086, 3.518, 11.464], [2.313, 3.588, 6.266], [0.058, 5.784, 8.041], [4.348, 8.011, 10.257], [8.398, 2.889, 15.007], [0.138, 5.9, 6.427], [1.889, 1.726, 8.498], [4.135, 7.415, 12.966], [4.656, 7.613, 8.608], [2.933, 8.578, 10.746], [3.004, 9.7, 14.539], [8.643, 3.918, 12.272], [2.177, 0.62, 5.822], [10.296, 10.442, 9.104], [3.781, 3.238, 14.037], [4.298, 9.604, 15.59], [9.138, 10.152, 10.235], [8.821, 9.131, 5.745], [3.919, 3.954, 6.174], [5.776, 3.847, 8.222], [0.394, 7.495, 6.077], [2.238, 0.575, 7.431], [6.264, 9.827, 5.562], [4.968, 3.377, 12.853], [7.304, 8.705, 6.19], [2.371, 2.34, 13.874], [0.566, 5.634, 9.638], [0.321, 9.023, 11.903], [8.306, 8.524, 12.491], [9.749, 5.385, 10.518], [4.681, 7.019, 11.46], [8.409, 4.56, 10.828], [7.601, 5.665, 6.272], [6.919, 4.729, 9.026], [6.099, 5.88, 14.178], [5.99, 2.115, 13.062], [7.612, 5.646, 7.895], [8.02, 3.572, 9.569], [9.173, 5.46, 5.826], [6.523, 6.991, 17.169], [2.057, 3.175, 7.814], [10.387, 9.056, 6.233], [1.804, 2.76, 12.37], [5.102, 0.3, 6.218], [8.594, 7.654, 13.879], [5.566, 8.991, 8.568], [1.029, 7.122, 10.056], [2.537, 3.256, 10.957], [9.299, 9.709, 11.858], [7.103, 7.134, 5.735], [3.126, 6.306, 13.475], [1.957, 2.213, 5.4], [1.327, 8.588, 10.671], [1.336, 4.87, 5.916], [5.462, 9.252, 10.162], [10.051, 7.056, 13.887], [1.702, 4.516, 10.225], [1.17, 9.831, 9.695], [2.651, 1.996, 9.918], [1.387, 2.969, 14.998], [4.838, 2.983, 17.337], [1.3, 1.362, 18.897], [6.529, 9.418, 16.904], [1.301, 7.191, 21.106], [4.705, 6.948, 19.006], [8.343, 6.911, 18.995], [8.301, 5.826, 22.581], [10.051, 4.526, 22.21], [4.804, 1.942, 21.108], [4.804, 5.823, 22.578], [10.07, 5.488, 18.448], [10.285, 9.174, 17.392], [1.311, 2.813, 17.155], [8.304, 8.161, 17.296], [6.549, 9.775, 22.208], [6.554, 4.53, 22.208], [10.066, 4.077, 16.84], [6.558, 0.325, 18.462], [6.55, 8.303, 20.816], [3.137, 4.102, 16.899], [1.3, 1.941, 21.11], [1.333, 5.948, 15.722], [1.3, 8.631, 22.631], [8.299, 0.573, 22.585], [4.758, 8.228, 17.38], [9.935, 0.298, 18.5], [10.049, 9.777, 22.209], [3.052, 3.052, 20.824], [10.051, 3.053, 20.822], [8.298, 8.632, 22.628], [4.805, 3.383, 22.635], [4.874, 9.693, 18.779], [9.746, 6.748, 16.858], [8.216, 9.648, 18.73], [8.367, 4.384, 18.664], [4.798, 0.573, 22.58], [10.051, 8.302, 20.818], [3.051, 8.304, 20.818], [4.873, 1.722, 18.951], [8.301, 7.191, 21.103], [3.03, 5.539, 18.494], [8.244, 1.669, 18.855], [4.8, 7.191, 21.104], [3.052, 4.526, 22.21], [1.298, 6.835, 18.789], [1.302, 5.822, 22.579], [6.423, 1.492, 16.749], [6.603, 5.499, 18.515], [4.791, 4.415, 18.78], [1.324, 4.238, 18.654], [3.139, 0.318, 18.529], [3.321, 6.827, 16.845], [8.302, 3.384, 22.635], [2.608, 9.114, 17.762], [10.048, 5.774, 20.623], [1.747, 8.948, 15.155], [8.301, 1.94, 21.11], [5.212, 5.373, 15.396], [1.3, 3.38, 22.638], [3.044, 0.525, 20.624], [7.712, 6.214, 14.175], [3.051, 5.776, 20.624], [10.047, 0.524, 20.625], [1.25, 7.783, 16.711], [4.801, 8.631, 22.632], [6.548, 0.525, 20.624], [8.333, 2.918, 17.072], [10.072, 1.578, 16.999], [1.298, 0.572, 22.582], [6.553, 5.775, 20.621], [6.554, 3.053, 20.821], [3.05, 9.778, 22.209], [10.076, 4.946, 14.581], [6.39, 10.237, 14.816], [8.038, 2.292, 13.186], [8.882, 0.513, 12.738], [5.55, 7.404, 13.822], [6.581, 3.994, 17.07], [5.838, 4.736, 13.029], [3.63, 8.958, 13.212], [8.163, 8.638, 15.125], [3.186, 5.374, 15.222]]}, "structure_after_r2SCAN": {"cell_angstrom": [10.5, 10.5, 28.0], "elements": "O O O O O O O O O O Si O O Si O Si O Si Si Si O O Si O Si Si O O O O O O O O O Si Si Si Si O O O O Si Si Si Si O O O O O O Si O Si Si Si O Si Si O O O Si O O O O O O O Hf O O Hf O O O Hf Hf O Hf O Hf Hf Hf Hf O Hf O O Hf O O O Hf Hf Hf O O O O O O O O O O O O Hf Hf O Hf Hf O O O Hf O O Hf O O O O O Hf O O O O O O Hf O O Hf O O O O Hf Nd Nd Sc O O O O O O Sc", "tags": "0000001010011001100101110011100000010111111100110101001010111010101111111112112222111122112121221122222111122212112212111111212121221221221122221111111111", "positions_angstrom": [[5.554, 1.892, 6.338], [6.562, 4.452, 5.83], [10.26, 9.547, 7.776], [0.335, 1.472, 8.894], [4.855, 10.169, 7.703], [3.696, 0.195, 5.362], [7.078, 5.45, 10.49], [0.95, 10.071, 5.449], [3.143, 1.341, 16.7], [6.982, 8.707, 7.804], [5.445, 3.518, 6.632], [2.754, 0.574, 13.847], [4.112, 3.501, 11.334], [2.313, 3.588, 6.266], [0.058, 5.784, 8.041], [4.352, 8.003, 10.233], [8.433, 2.744, 14.763], [0.138, 5.9, 6.427], [1.889, 1.726, 8.498], [4.267, 7.268, 12.857], [4.656, 7.613, 8.608], [2.933, 8.529, 10.744], [3.103, 9.541, 14.366], [8.735, 3.764, 12.168], [2.177, 0.62, 5.822], [10.296, 10.442, 9.104], [3.819, 3.036, 13.867], [4.353, 9.455, 15.448], [9.125, 10.12, 10.206], [8.821, 9.131, 5.745], [3.919, 3.954, 6.174], [5.776, 3.847, 8.222], [0.394, 7.495, 6.077], [2.238, 0.575, 7.431], [6.264, 9.827, 5.562], [5.0, 3.213, 12.678], [7.304, 8.705, 6.19], [2.403, 2.148, 13.681], [0.588, 5.619, 9.614], [0.302, 8.979, 11.874], [8.311, 8.264, 12.272], [9.782, 5.343, 10.492], [4.777, 6.944, 11.34], [8.46, 4.495, 10.773], [7.601, 5.665, 6.272], [6.919, 4.729, 9.026], [6.184, 5.632, 14.051], [5.978, 1.925, 12.824], [7.612, 5.646, 7.895], [8.032, 3.548, 9.502], [9.173, 5.46, 5.826], [6.587, 6.671, 16.87], [2.057, 3.175, 7.814], [10.387, 9.056, 6.233], [1.827, 2.652, 12.224], [5.102, 0.3, 6.218], [8.675, 7.382, 13.639], [5.566, 8.991, 8.568], [1.035, 7.105, 10.028], [2.566, 3.231, 10.859], [9.246, 9.551, 11.782], [7.103, 7.134, 5.735], [3.224, 6.174, 13.301], [1.957, 2.213, 5.4], [1.328, 8.561, 10.653], [1.336, 4.87, 5.916], [5.453, 9.258, 10.16], [10.126, 6.785, 13.592], [1.73, 4.495, 10.169], [1.171, 9.826, 9.701], [2.711, 1.948, 9.866], [1.386, 2.754, 14.773], [4.874, 2.686, 17.012], [1.348, 1.046, 18.587], [6.598, 9.08, 16.624], [1.354, 6.846, 20.786], [4.764, 6.62, 18.69], [8.405, 6.584, 18.685], [8.354, 5.48, 22.262], [10.104, 4.18, 21.891], [4.856, 1.596, 20.789], [4.856, 5.477, 22.258], [10.117, 5.19, 18.147], [10.334, 8.85, 17.096], [1.354, 2.518, 16.901], [8.361, 7.852, 17.01], [6.602, 9.429, 21.888], [6.607, 4.184, 21.889], [10.124, 3.775, 16.59], [6.612, 0.009, 18.141], [6.603, 7.957, 20.496], [3.16, 3.813, 16.622], [1.353, 1.595, 20.79], [1.385, 5.662, 15.452], [1.353, 8.286, 22.311], [8.352, 0.227, 22.266], [4.826, 7.919, 17.085], [9.988, -0.019, 18.185], [10.102, 9.431, 21.889], [3.105, 2.706, 20.505], [10.104, 2.707, 20.503], [8.351, 8.286, 22.308], [4.858, 3.037, 22.316], [4.927, 9.377, 18.474], [9.77, 6.417, 16.524], [8.274, 9.336, 18.434], [8.416, 4.065, 18.381], [4.851, 0.227, 22.261], [10.104, 7.956, 20.499], [3.104, 7.958, 20.499], [4.94, 1.406, 18.61], [8.354, 6.845, 20.784], [3.07, 5.236, 18.189], [8.293, 1.344, 18.553], [4.853, 6.845, 20.784], [3.105, 4.18, 21.891], [1.337, 6.526, 18.472], [1.355, 5.476, 22.26], [6.501, 1.155, 16.389], [6.644, 5.169, 18.205], [4.828, 4.095, 18.463], [1.374, 3.932, 18.393], [3.198, 0.005, 18.203], [3.366, 6.548, 16.549], [8.355, 3.038, 22.316], [2.629, 8.803, 17.497], [10.101, 5.428, 20.304], [1.843, 8.717, 14.881], [8.354, 1.594, 20.791], [5.257, 5.079, 15.215], [1.353, 3.034, 22.319], [3.096, 0.179, 20.305], [7.799, 5.949, 14.006], [3.104, 5.43, 20.305], [10.1, 0.178, 20.306], [1.302, 7.508, 16.403], [4.854, 8.285, 22.312], [6.601, 0.179, 20.305], [8.398, 2.619, 16.813], [10.107, 1.266, 16.688], [1.351, 0.226, 22.263], [6.606, 5.429, 20.301], [6.607, 2.708, 20.502], [3.102, 9.432, 21.889], [10.068, 4.692, 14.406], [6.481, 9.91, 14.552], [7.997, 2.14, 12.99], [8.696, 0.255, 12.739], [5.66, 7.184, 13.742], [6.632, 3.661, 16.795], [5.934, 4.522, 12.869], [3.866, 8.841, 13.084], [8.266, 8.374, 14.877], [3.22, 5.106, 14.967]]}, "notes_on_the_results": {"known_limit": "Where our DFT code holds a lanthanide's 4f shell in the core, it uses pslibrary's PAW files with an added f projector. That projector was set by agreement with VASP, so a repeat in VASP isn't wholly independent. "}, "run_times": ["melt and quench of 2 cells with the learned potential PET-MAD, 64 runs (154 atoms): 2,997 to 4,966 s each on 4 vCPUs (AMD EPYC, Intel Xeon).", "r²SCAN relaxation in our DFT code, 128 runs (154 atoms): 98 to 805 s each on 16 vCPUs (AMD EPYC, Intel Xeon).", "HSE06 single point in our DFT code, 4 runs (154 atoms): 372 to 585 s each on 16 vCPUs (AMD EPYC)."]}